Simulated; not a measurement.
{"formula": "ZnO", "space_group": "P6_3mc", "property": "the band gap in LAK, TASK, mTASK or HLE17, semilocal stand-ins for a hybrid", "method": {"name": "a meta-GGA made for gaps, starting from the crystal as relaxed in r²SCAN", "program": "VASP 6.6.1", "settings": {"functional": "mTASK"}, "run_in": "mTASK", "in_general": "Each meta-GGA is self-consistent on the ground state's structure and magnetic order, without spin–orbit coupling. In our tests against measured gaps, mean errors for s–p semiconductors and wide-gap insulators were: TASK +0.1 and −0.5 eV, mTASK +0.4 and +0.5, LAK −0.2 and −2.4, HLE17 −0.3 and −1.7, and r²SCAN −0.6 and −2.5. All were low for oxides with empty d shells, and TASK averaged −0.7 in oxides and fluorides. VASP gives the levels, and our own scripts find the band edges. Any check in GPAW calls Libxc through a wrapper of our own for LAK and HLE17, and makes some of its PAW files afresh."}, "structure": {"cell": {"a": 3.236, "c": 5.21}, "sites": [["Zn", "2b", "1/3", "2/3", 0], ["O", "2b", "1/3", "2/3", 0.3798]], "relaxed_in": "r²SCAN", "starting_structure": "a measured one from the Crystallography Open Database"}, "values": {"band_gap_in_mTASK_in_eV": 2.08, "excess_of_the_least_direct_gap_over_the_band_gap_in_mTASK_in_eV": 0}, "notes_on_the_results": {"notes": ["Band gap in mTASK, by VASP, on the structure that r²SCAN gave: 2.08 eV, direct, at Γ.", "Band gap in r²SCAN itself, by our DFT code in the ground state: 1.24 eV, direct, at Γ."]}, "run_times": {"this_calculation": ["VASP, mTASK ground state and band-edge search (4 atoms, 245 k-points): 32 s on 16 vCPUs (AMD EPYC)."]}}